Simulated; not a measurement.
{"formula": "Sr2Zn2Ga", "space_group": "C2/m", "property": "electric field gradients and quadrupole couplings", "method": {"name": "r²SCAN", "program": "dft", "known_error": "In our tests on 74 crystals, none a known magnet or with a U, 83 quadrupole couplings lay typically 10% from the measured ones, but small ones can be far off, and in four salts with nearly degenerate d orbitals Fe's Mössbauer splittings were mostly 1.6 to 3 times too large."}, "notes": ["The gradients are for atoms at rest. Vzz is the tensor's principal value of largest size. A coupling is the size of eQVzz/h, for the isotope's tabulated quadrupole moment Q (Stone, IAEA, INDC(NDS)-0833, 2021). A site's number counts its element's sites in the structure's order.", "The gradients are those of the magnetic state, whose order, uneven filling of the orbitals or slight distortion can give a site a gradient or an asymmetry that the structure's symmetry forbids. Where it makes a site's atoms differ, the largest is given. An NQR line leaves out the hyperfine field of that order, which would split it."], "caution": "Some of these results are doubtful; see the notes after them.", "values": {"sites": {"Sr1": {"Vzz_1e21_V_per_m2": 2.4, "asymmetry": 0.14, "isotope": "87Sr", "quadrupole_coupling_size_MHz": 17.7, "highest_NQR_line_MHz": 2.95}, "Sr2": {"Vzz_1e21_V_per_m2": 2.9, "asymmetry": 0.13, "isotope": "87Sr", "quadrupole_coupling_size_MHz": 21.4, "highest_NQR_line_MHz": 3.56}, "Zn1": {"Vzz_1e21_V_per_m2": 4.43, "asymmetry": 0.78, "isotope": "67Zn", "quadrupole_coupling_size_MHz": 13.1, "highest_NQR_line_MHz": 3.58}, "Zn2": {"Vzz_1e21_V_per_m2": -5.92, "asymmetry": 0.45, "isotope": "67Zn", "quadrupole_coupling_size_MHz": 17.5, "highest_NQR_line_MHz": 5.06}, "Ga": {"Vzz_1e21_V_per_m2": 4.78, "asymmetry": 0.37, "Vzz_axis": "at 77° to its shortest bond (to Zn)", "isotope": "69Ga", "quadrupole_coupling_size_MHz": 19.8, "highest_NQR_line_MHz": 10.1}}}, "structure": {"cell": {"a": 11.241, "b": 4.643, "c": 11.576, "beta": 118.5}, "sites": [["Sr", "4i", 0.0281, 0, 0.3456], ["Sr", "4i", 0.206, 0, 0.1147], ["Zn", "4i", 0.3551, 0, 0.4376], ["Zn", "4i", 0.4919, 0, 0.8854], ["Ga", "4i", 0.2693, 0, 0.6568]], "relaxed_in": "r²SCAN", "starting_structure": "a calculated one from the Alexandria database"}, "ground_state": {"method": "r²SCAN", "program": "dft", "energy_above_hull_meV_per_atom": 21, "magnetic_order": "ferromagnetic", "kind_of_order_is_decided_in_this_method": false}, "notes_on_the_results": {"notes": ["By Löwdin's projections, Ga's p orbital along the axis of Vzz holds 0.93 electrons, and the two across it 1.01 each on average. These counts move charge from anions to cations, so they compare only between sites with like neighbours, and to about 0.03 electron. In our tests an imbalance of under 0.2 electron followed the gradient poorly.", "At Sr1, Sr2, Zn1 and Zn2, a coarser mesh of k-points may change the gradient by up to a quarter, or by 0.04 × 10²¹ V/m² where it is small.", "The remaining notes are on the crystal's structure and ground state.", "The magnetic order is undecided, since no order with opposed spins was tried. DFT often gives a metal weak moments that the real one lacks, so this one's may not be real."]}, "run_times": {"this_property": ["r²SCAN single point with electric field gradients, 2 runs (10 atoms, spin-polarised): 2.0 min (882 k-points) and 3.1 min (1,701 k-points) on 16 vCPUs (AMD EPYC).", "r²SCAN single point (10 atoms, 450 k-points, spin-polarised): 73 s on 16 vCPUs (AMD EPYC).", "Together these used 1.7 vCPU-hours."]}}